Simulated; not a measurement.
{"formula": "C12H12O7", "space_group": "P-1", "property": "refractive index and optical absorption", "method": {"name": "r²SCAN+rVV10 by independent particles, moved to HSE06's gap, without excitons, local fields, phonons or spin–orbit coupling", "program": "dft", "known_error": "In our tests on three crystals of molecules or rare-gas atoms the refractive index was 6 to 9% too high, partly because their relaxed cells are denser than the measured ones."}, "notes": ["Local fields, which are strong in a molecule or a molecular ion, would lower the index most along its bonds, and can halve the birefringence, though they hardly changed a carbonate's.", "The onsets rest on HSE06's gap, which is too narrow in such crystals, and leave out excitons, which lower a real edge and so take back much of that error, or reverse it. In our two tests, that gap lay 0.3 and 0.4 eV above the measured edge of absorption.", "Coordinates of k are in the reciprocal axes of the conventional cell.", "The remaining notes are on the crystal's structure and ground state.", "In a crystal of molecules, the gap in r²SCAN+rVV10 was typically 35 to 45% narrower than by G₀W₀ in our tests."], "values": {"refractive_index_at_long_wavelengths": 1.74, "electronic_permittivity": 3.02, "refractive_index_at_589_nm": 1.78, "refractive_index_at_589_nm_by_polarisation": {"at 37° from c": 1.51, "at 33° from b": 1.85, "at 46° from a": 1.96}, "birefringence_at_long_wavelengths": 0.391, "birefringence_at_589_nm": 0.453, "abbe_number": 20, "onset_of_direct_absorption_at_1_per_μm_eV": 4.13, "onset_above_band_gap_eV": 0.0, "onset_of_direct_absorption_at_10_per_μm_eV": 4.15, "direct_absorption_at_589_nm_per_μm": 0, "efficiency_of_an_ideal_solar_cell_0.5_μm_thick_by_direct_absorption_percent": 0.0}, "structure": {"cell": {"a": 4.989, "b": 7.662, "c": 14.872, "alpha": 88.29, "beta": 84.86, "gamma": 73.35}, "sites": [["C", "2i", 0.0206, 0.4157, 0.1577], ["C", "2i", 0.0295, 0.961, 0.2424], ["C", "2i", 0.0692, 0.8486, 0.7732], ["C", "2i", 0.1241, 0.2071, 0.4327], ["C", "2i", 0.1355, 0.1161, 0.6969], ["C", "2i", 0.1459, 0.6532, 0.5377], ["C", "2i", 0.2332, 0.4534, 0.0873], ["C", "2i", 0.292, 0.8365, 0.1994], ["C", "2i", 0.3182, 0.7439, 0.7292], ["C", "2i", 0.3865, 0.0151, 0.6535], ["C", "2i", 0.454, 0.8984, 0.1214], ["C", "2i", 0.4763, 0.8277, 0.6701], ["H", "2i", 0.0352, 0.4831, 0.2205], ["H", "2i", 0.0609, 0.2613, 0.6842], ["H", "2i", 0.0702, 0.0923, 0.4044], ["H", "2i", 0.1917, 0.5274, 0.8631], ["H", "2i", 0.2379, 0.1571, 0.4923], ["H", "2i", 0.3049, 0.6335, 0.006], ["H", "2i", 0.3182, 0.9569, 0.0679], ["H", "2i", 0.3952, 0.5982, 0.7395], ["H", "2i", 0.3739, 0.2162, 0.9042], ["H", "2i", 0.4808, 0.6273, 0.458], ["H", "2i", 0.4641, -0.0076, 0.8583], ["H", "2i", 0.5118, 0.0819, 0.6099], ["O", "2i", 0.0921, 0.2246, 0.1687], ["O", "2i", 0.1488, 0.6153, 0.0504], ["O", "2i", 0.2181, 0.4979, 0.5682], ["O", "2i", 0.2824, 0.2858, 0.369], ["O", "2i", 0.294, 0.7203, 0.4762], ["O", "2i", 0.3728, 0.679, 0.2273], ["O", "2i", 0.4611, 0.3425, 0.068]], "relaxed_in": "r²SCAN+rVV10", "starting_structure": "a measured one from the Crystallography Open Database"}, "ground_state": {"method": "r²SCAN+rVV10", "program": "dft", "energy_above_hull_meV_per_atom": 213, "magnetic_order": "none"}, "notes_on_the_results": {"notes": ["Every transition is moved up by 0.81 eV, which makes the least direct gap 4.13 eV, as in HSE06. That is also its band gap.", "The transition across r²SCAN+rVV10's least direct gap, at the zone-boundary point k = (0.5, 0.5, 0.5), is allowed: its Kane energy 2|p|²/m is 1.55 eV, as a mean over polarisations. That is summed over the 2 transitions within about 0.03 eV of the lowest. Another strong transition lies only 0.11 eV higher, and isn't counted.", "Some polarisation reaches 1 per μm at 4.13 eV, and at 4.43 eV all of them do, a spread of 0.29 eV. The first polarisation lies at 41° from a and the last at 20° from c, 87° apart.", "Up to 11 eV, the mean ε₂, smoothed by 0.1 eV, has peaks of 3.1 at 4.4 eV, 2.2 at 5.8 eV, 2.1 at 8.0 eV and 1.2 at 8.8 eV.", "The remaining notes are on the crystal's structure and ground state.", "Its volume ends 8% smaller than in the measured structure from which it began. The calculation leaves out thermal and zero-point expansion."]}, "run_times": {"this_property": ["HSE06 single point with band energies (62 atoms, 12 k-points, bands at 6 k-points): 26 s on 16 vCPUs (Intel Xeon).", "r²SCAN+rVV10 single point with independent-particle optics (62 atoms, 30 k-points, 241 bands, k·p interpolation between the k-points): 47 s on 16 vCPUs (Intel Xeon).", "r²SCAN+rVV10 single point with independent-particle optics (62 atoms, 30 k-points, 1 k-point for the optics, 84 empty bands): 46 s on 16 vCPUs (Intel Xeon).", "Together these used 32 vCPU-minutes."]}}